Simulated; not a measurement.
{"material": "P-3m1 PtSe₂(0001) on P-3m1 La₂O₂S(01-11)", "family": "metals on semiconductors and insulators", "design": {"substrate": "La2O2S", "film": "PtSe2", "fit": 1}, "method": "One abrupt interface between two stoichiometric slabs in vacuum, at 0 K, with the film strained to the substrate. Indices are on the axes of each space group's standard setting. Each crystal was relaxed beforehand in r²SCAN+rVV10 in VASP. The learned potential PET-MAD ranked its faces and endings, and with D3 chose the arrangement, and but for magnetic metals and some other magnets set the film's thinning and inner displacements and each slab's far face, which DFT holds as they are. r²SCAN+rVV10 in our DFT code (PAW, 480 eV, dipole correction) relaxed up to 6 Å on each side of the interface, and the same atoms of each slab alone, for up to three pairs of endings. The values are those of the pair with the highest work of separation less the cost of its two cuts, which is the potential's less what the bare slabs gain in DFT. Band edges are those of the unstrained bulk crystals in HSE06, plus any spin–orbit shift from r²SCAN in VASP, lined up by the atoms' potentials in each slab's middle, and followed to the interface along any field there.", "check_against_measurements": {"summary": "The barriers were compared with published measurements on 249 pairs, whatever face was measured and with a pair's two barriers related by its measured gap, and were 0.45 eV off for electrons and 0.53 for holes (root mean square), with the largest misses on wide gaps. Their differences between two substrates under one metal beat predicting none, though for electrons only narrowly without the gaps of over 5 eV, but those between two metals on one substrate didn't: they were 0.44 eV off against 0.38, though 70% of those measured at 0.2 eV or more had the right sign. The works were compared with those of 62 pairs, mostly from liquid drops on ceramics or glass and then raised by 28% (the median by which the solid metals' calculated surface energies exceed their liquids' measured surface tensions), and were 0.76 J/m² too high on average, most of all on nitrides, SiC and diamond, and their differences were worse than predicting none (1.04 against 0.54 J/m²). The dipole is unchecked. Where two metals' barriers were calculated to differ by 0.65 eV or more, the measured difference was typically a third of that, so a ranking of metals is the calculation's, and may not hold in real contacts. The 25 electron barriers that were calculated at 0.6 eV or less, with 1.5 eV or more for holes, were 0.5 eV too low on average. About a fifth of the library was added after this comparison: most of its magnets, ordered alloys and semimetals, every crystal of over 24 atoms, and those with Pr, Nd or a noble gas. Eleven electron barriers with those metals, seven of them Cr's, were then 0.77 eV off, or 0.43 without Cr on BN, which was 2.2 eV too low. Three more were stopped unfinished.", "properties": {"electron barrier": {"bar": "missed, with an error in a change of substrate of 0.63 eV, against a bar of 0.40 and 1.31 for predicting no change", "least_change_taken_as_resolved": "0.65 eV"}, "hole barrier": {"bar": "missed, with an error in a change of substrate of 0.80 eV, against a bar of 0.40 and 1.71 for predicting no change", "least_change_taken_as_resolved": "0.8 eV"}}, "failed": {"a barrier's change between two metals on one substrate": "an error of 0.44 eV, against a bar of 0.40 and 0.38 for predicting no change", "work of separation": "an error in a change of 1.04 J/m², against a bar of 0.45 and 0.54 for predicting no change"}}, "known_limit": "Against measurements of liquid metals on crystals with a gap, this method's works of separation did worse than predicting no change. They are those of ideal, clean faces, and can be many times the measured ones, above all on diamond, SiC and nitrides.", "warnings": ["Nothing tests how far the two crystals would react in time, or whether this interface could be grown. Other faces, endings or oxygen contents can give very different values."], "caution": "Some of these results are doubtful; see the notes after them.", "substrate": {"formula": "La2O2S", "space_group": "P-3m1", "lattice_lengths_A": [4.042, 4.042, 6.931], "face": "(01-11)", "cells_in_the_ending": 1, "outer_planes_before_relaxing": "O, LaS at 0.8 Å, La at 1.1 Å, O at 1.8 Å", "on_the_relaxed_bare_face": "each element's outermost atom lies at a depth of 0.0 Å for O, 0.5 Å for La and 0.6 Å for S", "hse06_gap_eV": 4.08, "r2scan_rvv10_gap_without_spin_orbit_coupling_eV": 3.34, "spin_orbit_coupling_included": true, "bare_ionisation_energy_eV": 5.66, "bare_electron_affinity_eV": 1.58}, "film": {"formula": "PtSe2", "space_group": "P-3m1", "lattice_lengths_A": [3.73, 3.73, 5.346], "face": "(0001)", "cells_in_the_ending": 1, "outer_planes_before_relaxing": "Se, Pt at 1.3 Å, Se at 2.6 Å", "on_the_relaxed_bare_face": "each element's outermost atom lies at a depth of 0.0 Å for Se and 1.3 Å for Pt", "note": "The lattice lengths are the unstrained crystal's, and the bare levels the strained film's.", "bare_work_function_eV": 4.96}, "fit": "13 cells of PtSe₂(0001) on 5 of La₂O₂S(01-11), with [4-510] along [10-1-1], in 157.0 Å² and 267 atoms; the film is strained by +3.1% and −2.8% in the plane and +0.1% along its normal", "values": {"electron_barrier_eV": 2.82, "hole_barrier_eV": 1.26, "work_of_separation_J_per_m2": 0.41, "shortest_distance_across_A": 2.94, "interface_dipole_eV": 0.56}, "standard_errors": {"electron_barrier_eV": 0.14, "hole_barrier_eV": 0.14, "interface_dipole_eV": 0.14}, "definitions": {"electron_barrier_eV": "The substrate's conduction edge less the Fermi level.", "hole_barrier_eV": "The Fermi level less the substrate's valence edge.", "work_of_separation_J_per_m2": "The energy to part the interface into two relaxed slabs, with the film still strained.", "shortest_distance_across_A": "The shortest distance between an atom of the substrate and one of the film.", "interface_dipole_eV": "How far joining raises the film's levels against the substrate's, from where a common vacuum level puts them.", "standard_errors": "Rough allowances for tied endings, a field in a slab, charge in r²SCAN's bands or a semimetal's gap on the k-mesh. They aren't statistical, and leave out the method's own error."}, "search": ["the learned potential PET-MAD, with D3's dispersion, relaxed 32 placings, and has a work of separation of 0.60 J/m² for this one", "La₂O₂S ends, before relaxing and in one cell of its face, in O, LaS at 0.8 Å, La at 1.1 Å, O at 1.8 Å", "PtSe₂ ends, before relaxing and in one cell of its face, in Se, Pt at 1.3 Å, Se at 2.6 Å"], "other_endings": [], "bonding": "shortest distance across 2.94 Å (Se–O, the film's atom first); contacts within 1.17 times their covalent radii and 0.7 Å of both atoms' shortest: Se–La 7.0 per nm² at 3.37–3.76 Å", "structure": {"cell_A": [[6.064, 7.765, 0.0], [-14.148, 7.765, 0.0], [0.0, 0.0, 46.08]], "symbols": "O La S La O O La S La O O La S La O O La S La O O La S La O O La S La O O La S La O O La S La O O La S La O O La S La O O La S La O O La S La O O La S La O O La S La O O La S La O O La S La O O La S La O O La S La O O La S La O O La S La O O La S La O O La S La O O La S La O O La S La O O La S La O O La S La O O La S La O O La S La O O La S La O O La S La O Se Pt Se Se Pt Se Se Pt Se Se Pt Se Se Pt Se Se Pt Se Se Pt Se Se Pt Se Se Pt Se Se Pt Se Se Pt Se Se Pt Se Se Pt Se Se Pt Se Se Pt Se Se Pt Se Se Pt Se Se Pt Se Se Pt Se Se Pt Se Se Pt Se Se Pt Se Se Pt Se Se Pt Se Se Pt Se Se Pt Se Se Pt Se Se Pt Se Se Pt Se Se Pt Se Se Pt Se Se Pt Se Se Pt Se Se Pt Se Se Pt Se Se Pt Se Se Pt Se Se Pt Se Se Pt Se", "substrate_atoms": 150, "positions_from_the_learned_potential_A": [[-6.07, 11.27, 6.77], [-8.09, 10.19, 7.3], [-6.07, 7.83, 7.35], [-6.07, 13.36, 7.72], [-8.09, 12.32, 8.47], [-8.09, 9.67, 9.64], [-6.07, 8.57, 10.37], [-6.07, 14.08, 10.58], [-8.09, 11.81, 10.77], [-6.06, 10.73, 11.48], [-6.06, 8.09, 12.76], [-12.13, 6.99, 13.52], [-8.08, 12.5, 13.68], [-6.06, 10.24, 13.85], [-8.08, 9.15, 14.6], [-6.06, 14.27, 15.89], [-8.08, 13.18, 16.64], [-6.06, 10.92, 16.81], [-8.08, 8.66, 16.97], [-8.08, 15.34, 17.73], [-8.08, 12.72, 18.98], [-6.06, 11.63, 19.74], [-8.09, 9.37, 19.88], [-8.08, 14.87, 20.12], [-6.06, 13.77, 20.83], [-6.04, 11.1, 22.01], [-8.1, 10.08, 22.78], [-10.12, 7.85, 23.01], [-6.06, 13.27, 23.19], [-8.11, 12.2, 23.54], [-2.02, 11.27, 6.77], [-4.05, 10.19, 7.3], [-2.02, 7.83, 7.35], [-8.09, 5.59, 7.72], [-4.04, 12.32, 8.47], [-4.04, 9.67, 9.64], [-2.02, 8.57, 10.37], [-8.09, 6.31, 10.58], [-4.04, 11.81, 10.77], [-2.02, 10.73, 11.48], [-2.02, 8.09, 12.76], [-8.08, 6.99, 13.52], [-4.04, 12.5, 13.68], [-2.02, 10.24, 13.85], [-4.04, 9.15, 14.6], [-8.08, 6.51, 15.89], [-4.04, 13.18, 16.64], [-2.02, 10.92, 16.81], [-4.04, 8.66, 16.97], [-10.11, 7.57, 17.73], [-4.03, 12.73, 18.99], [-2.01, 11.64, 19.76], [-4.03, 9.38, 19.9], [-10.1, 7.1, 20.13], [-8.08, 6.02, 20.84], [-1.98, 11.13, 22.04], [-4.03, 10.1, 22.83], [-6.05, 7.89, 22.99], [-8.08, 5.54, 23.23], [-4.03, 12.22, 23.6], [-4.05, 3.5, 6.77], [-0.01, 10.19, 7.3], [2.02, 7.83, 7.35], [-4.04, 5.59, 7.72], [-6.06, 4.56, 8.47], [-0.0, 9.67, 9.64], [2.02, 8.57, 10.37], [-4.04, 6.31, 10.58], [-6.06, 4.05, 10.77], [-4.04, 2.96, 11.48], [2.02, 8.09, 12.76], [-4.04, 6.99, 13.52], [-6.06, 4.73, 13.68], [-4.04, 2.48, 13.85], [0.0, 9.15, 14.6], [-4.04, 6.51, 15.89], [-6.06, 5.42, 16.64], [-4.04, 3.16, 16.81], [-0.0, 8.66, 16.97], [-6.06, 7.57, 17.73], [-6.06, 4.97, 18.99], [-4.04, 3.87, 19.76], [0.01, 9.38, 19.91], [-6.06, 7.11, 20.12], [-4.04, 6.02, 20.83], [-4.04, 3.37, 22.05], [0.01, 10.13, 22.87], [-1.98, 7.9, 22.97], [-4.05, 5.58, 23.22], [-6.06, 4.52, 23.65], [-10.11, 11.27, 6.77], [-12.13, 10.19, 7.3], [-10.11, 7.83, 7.35], [4.04, 5.59, 7.72], [2.02, 4.56, 8.47], [-12.13, 9.67, 9.64], [-10.11, 8.57, 10.37], [4.04, 6.31, 10.58], [2.02, 4.05, 10.77], [-10.11, 10.73, 11.48], [-10.11, 8.09, 12.76], [4.04, 6.99, 13.52], [2.02, 4.73, 13.68], [-10.11, 10.24, 13.85], [-12.13, 9.15, 14.6], [4.04, 6.51, 15.89], [2.02, 5.42, 16.64], [-10.11, 10.92, 16.81], [-12.13, 8.66, 16.97], [2.02, 7.57, 17.73], [2.02, 4.96, 18.98], [-10.12, 11.63, 19.73], [-12.14, 9.37, 19.9], [2.02, 7.11, 20.11], [4.04, 6.0, 20.81], [-10.14, 11.09, 22.0], [-12.16, 10.09, 22.81], [0.01, 0.07, 23.01], [4.03, 5.52, 23.17], [1.98, 4.49, 23.55], [-0.0, 3.5, 6.77], [-2.03, 2.42, 7.3], [-0.0, 0.06, 7.35], [-0.0, 5.59, 7.72], [-2.02, 4.56, 8.47], [-2.02, 1.91, 9.64], [-0.0, 0.81, 10.37], [-0.0, 6.31, 10.58], [-2.02, 4.05, 10.77], [0.0, 2.96, 11.48], [-0.0, 0.32, 12.76], [0.0, 6.99, 13.52], [-2.02, 4.73, 13.68], [-0.0, 2.48, 13.85], [-2.02, 1.38, 14.6], [-0.0, 6.51, 15.89], [-2.02, 5.42, 16.64], [-0.0, 3.16, 16.81], [4.04, 8.66, 16.97], [-2.02, 7.57, 17.73], [-2.02, 4.96, 18.98], [-0.01, 3.87, 19.74], [-2.02, 1.61, 19.91], [-2.02, 7.12, 20.11], [0.0, 6.01, 20.81], [-0.04, 3.34, 22.03], [-2.03, 2.37, 22.86], [2.06, 7.87, 22.97], [-0.01, 5.57, 23.18], [-2.04, 4.55, 23.61], [-3.43, 11.13, 39.31], [-3.08, 8.98, 38.0], [-1.47, 10.41, 36.72], [-3.46, 11.32, 34.03], [-3.1, 9.16, 32.72], [-1.5, 10.58, 31.42], [-3.49, 11.45, 28.69], [-3.19, 9.31, 27.34], [-1.62, 10.75, 26.03], [-5.92, 3.96, 39.31], [0.5, 9.57, 38.0], [-3.96, 3.24, 36.72], [-5.95, 4.15, 34.03], [0.47, 9.75, 32.72], [-3.99, 3.42, 31.42], [-6.04, 4.27, 28.66], [0.38, 9.9, 27.33], [-4.04, 3.54, 26.07], [-9.34, 13.52, 39.31], [-8.98, 11.37, 38.0], [-7.38, 12.8, 36.72], [-9.37, 13.71, 34.03], [-9.01, 11.55, 32.72], [-7.41, 12.97, 31.42], [4.76, 6.17, 28.79], [-9.0, 11.77, 27.52], [-7.44, 13.26, 26.23], [-5.76, 14.12, 39.31], [-5.41, 11.96, 38.0], [-9.87, 5.63, 36.72], [-11.86, 6.54, 34.03], [-5.44, 12.14, 32.72], [-9.9, 5.81, 31.42], [-11.85, 6.74, 28.77], [-5.46, 12.36, 27.45], [-9.98, 6.09, 26.15], [-8.25, 6.95, 39.31], [-7.89, 4.79, 38.0], [-6.29, 6.23, 36.72], [-8.28, 7.13, 34.03], [-7.92, 4.98, 32.72], [-6.32, 6.4, 31.42], [-8.3, 7.29, 28.71], [-7.99, 5.15, 27.38], [-6.41, 6.61, 26.11], [-4.67, 7.55, 39.31], [-4.32, 5.39, 38.0], [-2.72, 6.83, 36.72], [-4.7, 7.73, 34.03], [-4.35, 5.57, 32.72], [-2.75, 7.0, 31.42], [-4.75, 7.87, 28.67], [-4.43, 5.71, 27.38], [-2.83, 7.12, 26.1], [2.48, 8.74, 39.31], [2.83, 6.59, 38.0], [4.43, 8.02, 36.72], [2.45, 8.93, 34.03], [2.8, 6.77, 32.72], [4.4, 8.19, 31.42], [2.36, 9.13, 28.67], [2.78, 6.97, 27.46], [4.39, 8.36, 26.14], [-0.01, 1.57, 39.31], [-7.74, 14.95, 38.0], [-12.2, 8.62, 36.72], [-0.04, 1.76, 34.03], [-7.77, 15.13, 32.72], [-12.23, 8.79, 31.42], [-0.1, 1.99, 28.76], [-13.84, 7.6, 27.49], [-12.24, 9.03, 26.17], [-10.58, 9.93, 39.31], [-10.23, 7.78, 38.0], [-8.63, 9.21, 36.72], [-10.61, 10.12, 34.03], [-10.26, 7.96, 32.72], [-8.66, 9.39, 31.42], [-10.61, 10.33, 28.81], [-10.27, 8.19, 27.47], [-8.69, 9.65, 26.15], [-7.01, 10.53, 39.31], [-6.65, 8.38, 38.0], [-5.05, 9.81, 36.72], [-7.04, 10.72, 34.03], [-6.68, 8.56, 32.72], [-5.08, 9.99, 31.42], [-7.02, 10.89, 28.77], [-6.72, 8.75, 27.42], [-5.19, 10.21, 26.09], [-2.34, 4.56, 39.31], [-1.99, 2.41, 38.0], [-0.39, 3.84, 36.72], [-2.37, 4.75, 34.03], [-2.02, 2.59, 32.72], [-0.42, 4.01, 31.42], [-2.46, 4.9, 28.7], [-2.07, 2.76, 27.4], [-0.39, 4.14, 26.17], [1.23, 5.16, 39.31], [1.59, 3.0, 38.0], [3.19, 4.44, 36.72], [1.2, 5.34, 34.03], [1.56, 3.18, 32.72], [3.16, 4.61, 31.42], [1.15, 5.55, 28.76], [1.56, 3.39, 27.5], [3.2, 4.81, 26.25], [-1.1, 8.14, 39.31], [-0.74, 5.99, 38.0], [0.86, 7.42, 36.72], [-1.13, 8.33, 34.03], [-0.77, 6.17, 32.72], [0.83, 7.6, 31.42], [-1.21, 8.49, 28.64], [-0.83, 6.32, 27.42], [0.78, 7.71, 26.1]], "relaxed_positions_A": [[-6.07, 11.27, 6.77], [-8.09, 10.19, 7.3], [-6.07, 7.83, 7.35], [-6.07, 13.36, 7.72], [-8.09, 12.32, 8.47], [-8.09, 9.67, 9.64], [-6.07, 8.57, 10.37], [-6.07, 14.08, 10.58], [-8.09, 11.81, 10.77], [-6.06, 10.73, 11.48], [-6.06, 8.09, 12.76], [-12.13, 6.99, 13.52], [-8.08, 12.5, 13.68], [-6.06, 10.24, 13.85], [-8.08, 9.15, 14.6], [-6.06, 14.27, 15.89], [-8.08, 13.18, 16.64], [-6.06, 10.92, 16.81], [-8.08, 8.66, 16.97], [-8.08, 15.34, 17.73], [-8.08, 12.7, 19.01], [-6.06, 11.6, 19.74], [-8.08, 9.34, 19.92], [-8.09, 14.84, 20.12], [-6.06, 13.75, 20.87], [-6.05, 11.07, 22.05], [-8.1, 10.01, 22.8], [-10.12, 7.79, 23.13], [-6.07, 13.2, 23.19], [-8.11, 12.11, 23.69], [-2.02, 11.27, 6.77], [-4.05, 10.19, 7.3], [-2.02, 7.83, 7.35], [-8.09, 5.59, 7.72], [-4.04, 12.32, 8.47], [-4.04, 9.67, 9.64], [-2.02, 8.57, 10.37], [-8.09, 6.31, 10.58], [-4.04, 11.81, 10.77], [-2.02, 10.73, 11.48], [-2.02, 8.09, 12.76], [-8.08, 6.99, 13.52], [-4.04, 12.5, 13.68], [-2.02, 10.24, 13.85], [-4.04, 9.15, 14.6], [-8.08, 6.51, 15.89], [-4.04, 13.18, 16.64], [-2.02, 10.92, 16.81], [-4.04, 8.66, 16.97], [-10.11, 7.57, 17.73], [-4.04, 12.71, 19.01], [-2.02, 11.61, 19.75], [-4.03, 9.35, 19.94], [-10.1, 7.08, 20.12], [-8.08, 5.99, 20.88], [-2.0, 11.09, 22.07], [-4.04, 10.04, 22.83], [-6.05, 7.82, 23.11], [-8.09, 5.46, 23.22], [-4.04, 12.14, 23.75], [-4.05, 3.5, 6.77], [-0.01, 10.19, 7.3], [2.02, 7.83, 7.35], [-4.04, 5.59, 7.72], [-6.06, 4.56, 8.47], [-0.0, 9.67, 9.64], [2.02, 8.57, 10.37], [-4.04, 6.31, 10.58], [-6.06, 4.05, 10.77], [-4.04, 2.96, 11.48], [2.02, 8.09, 12.76], [-4.04, 6.99, 13.52], [-6.06, 4.73, 13.68], [-4.04, 2.48, 13.85], [0.0, 9.15, 14.6], [-4.04, 6.51, 15.89], [-6.06, 5.42, 16.64], [-4.04, 3.16, 16.81], [0.0, 8.66, 16.97], [-6.06, 7.57, 17.73], [-6.06, 4.94, 19.01], [-4.04, 3.84, 19.75], [0.0, 9.35, 19.95], [-6.06, 7.08, 20.12], [-4.04, 5.99, 20.88], [-4.05, 3.31, 22.07], [0.0, 10.06, 22.85], [-1.99, 7.83, 23.1], [-4.04, 5.47, 23.22], [-6.06, 4.42, 23.77], [-10.11, 11.27, 6.77], [-12.13, 10.19, 7.3], [-10.11, 7.83, 7.35], [4.04, 5.59, 7.72], [2.02, 4.56, 8.47], [-12.13, 9.67, 9.64], [-10.11, 8.57, 10.37], [4.04, 6.31, 10.58], [2.02, 4.05, 10.77], [-10.11, 10.73, 11.48], [-10.11, 8.09, 12.76], [4.04, 6.99, 13.52], [2.02, 4.73, 13.68], [-10.11, 10.24, 13.85], [-12.13, 9.15, 14.6], [4.04, 6.51, 15.89], [2.02, 5.42, 16.64], [-10.11, 10.92, 16.81], [-12.13, 8.66, 16.97], [2.02, 7.57, 17.73], [2.02, 4.94, 19.0], [-10.11, 11.6, 19.73], [-12.13, 9.34, 19.93], [2.02, 7.08, 20.12], [4.04, 5.98, 20.85], [-10.12, 11.05, 22.04], [-12.14, 10.01, 22.8], [-0.0, 0.01, 23.13], [4.03, 5.43, 23.17], [1.99, 4.37, 23.67], [-0.0, 3.5, 6.77], [-2.03, 2.42, 7.3], [-0.0, 0.06, 7.35], [-0.0, 5.59, 7.72], [-2.02, 4.56, 8.47], [-2.02, 1.91, 9.64], [-0.0, 0.81, 10.37], [-0.0, 6.31, 10.58], [-2.02, 4.05, 10.77], [0.0, 2.96, 11.48], [0.0, 0.32, 12.76], [0.0, 6.99, 13.52], [-2.02, 4.73, 13.68], [0.0, 2.48, 13.85], [-2.02, 1.38, 14.6], [0.0, 6.51, 15.89], [-2.02, 5.42, 16.64], [0.0, 3.16, 16.81], [4.04, 8.66, 16.97], [-2.02, 7.57, 17.73], [-2.03, 4.94, 19.01], [-0.01, 3.83, 19.74], [-2.03, 1.58, 19.94], [-2.02, 7.08, 20.12], [-0.0, 5.98, 20.86], [-0.03, 3.29, 22.05], [-2.03, 2.27, 22.83], [2.04, 7.8, 23.11], [-0.0, 5.46, 23.19], [-2.03, 4.42, 23.72], [-3.44, 11.12, 39.44], [-3.08, 8.97, 38.14], [-1.48, 10.4, 36.85], [-3.47, 11.31, 34.16], [-3.11, 9.15, 32.86], [-1.51, 10.58, 31.55], [-3.5, 11.45, 28.83], [-3.17, 9.32, 27.51], [-1.58, 10.74, 26.19], [-5.92, 3.96, 39.44], [0.5, 9.57, 38.14], [-3.97, 3.24, 36.85], [-5.95, 4.14, 34.16], [0.47, 9.75, 32.86], [-4.0, 3.41, 31.55], [-6.03, 4.29, 28.82], [0.4, 9.92, 27.52], [-4.03, 3.55, 26.23], [-9.34, 13.51, 39.44], [-8.99, 11.36, 38.14], [-7.39, 12.79, 36.85], [-9.37, 13.7, 34.16], [-9.02, 11.54, 32.86], [-7.42, 12.97, 31.55], [4.75, 6.15, 28.92], [-9.03, 11.75, 27.64], [-7.46, 13.22, 26.33], [-5.77, 14.11, 39.44], [-5.41, 11.96, 38.14], [-9.88, 5.62, 36.85], [-11.86, 6.53, 34.16], [-5.44, 12.14, 32.86], [-9.9, 5.8, 31.55], [-11.87, 6.72, 28.89], [-5.47, 12.34, 27.58], [-9.98, 6.05, 26.26], [-8.26, 6.94, 39.44], [-7.9, 4.79, 38.14], [-6.3, 6.22, 36.85], [-8.29, 7.13, 34.16], [-7.93, 4.97, 32.86], [-6.33, 6.4, 31.55], [-8.31, 7.28, 28.84], [-7.98, 5.15, 27.53], [-6.4, 6.59, 26.22], [-4.68, 7.54, 39.44], [-4.32, 5.39, 38.14], [-2.72, 6.82, 36.85], [-4.71, 7.73, 34.16], [-4.35, 5.57, 32.86], [-2.75, 6.99, 31.55], [-4.76, 7.88, 28.81], [-4.42, 5.73, 27.53], [-2.81, 7.14, 26.22], [2.47, 8.73, 39.44], [2.83, 6.58, 38.14], [4.43, 8.01, 36.85], [2.44, 8.92, 34.16], [2.8, 6.76, 32.86], [4.4, 8.19, 31.55], [2.37, 9.13, 28.85], [2.76, 6.97, 27.61], [4.37, 8.38, 26.28], [-0.01, 1.57, 39.44], [-7.74, 14.94, 38.14], [-12.21, 8.61, 36.85], [-0.05, 1.75, 34.16], [-7.77, 15.13, 32.86], [-12.24, 8.79, 31.55], [-0.09, 1.98, 28.91], [-13.87, 7.58, 27.63], [-12.27, 9.02, 26.31], [-10.59, 9.93, 39.44], [-10.23, 7.78, 38.14], [-8.63, 9.21, 36.85], [-10.62, 10.12, 34.16], [-10.26, 7.96, 32.86], [-8.66, 9.38, 31.55], [-10.62, 10.32, 28.93], [-10.29, 8.16, 27.6], [-8.71, 9.62, 26.28], [-7.01, 10.53, 39.44], [-6.66, 8.37, 38.14], [-5.06, 9.81, 36.85], [-7.04, 10.71, 34.16], [-6.69, 8.55, 32.86], [-5.08, 9.98, 31.55], [-7.03, 10.88, 28.89], [-6.73, 8.73, 27.55], [-5.16, 10.18, 26.23], [-2.35, 4.55, 39.44], [-1.99, 2.4, 38.14], [-0.39, 3.83, 36.85], [-2.38, 4.74, 34.16], [-2.02, 2.58, 32.86], [-0.42, 4.01, 31.55], [-2.46, 4.92, 28.86], [-2.07, 2.77, 27.58], [-0.41, 4.17, 26.31], [1.23, 5.15, 39.44], [1.58, 3.0, 38.14], [3.18, 4.43, 36.85], [1.2, 5.34, 34.16], [1.56, 3.18, 32.86], [3.16, 4.6, 31.55], [1.14, 5.55, 28.9], [1.54, 3.38, 27.64], [3.16, 4.81, 26.36], [-1.1, 8.14, 39.44], [-0.75, 5.98, 38.14], [0.85, 7.42, 36.85], [-1.13, 8.32, 34.16], [-0.78, 6.17, 32.86], [0.82, 7.59, 31.55], [-1.2, 8.5, 28.81], [-0.83, 6.34, 27.57], [0.78, 7.73, 26.25]], "largest_force_eV_per_A": 0.076}, "notes_on_the_results": {"warnings": ["PtSe₂ has few states at its Fermi level, which its faces, strain or doping can therefore move, and it's calculated without spin–orbit coupling. On this k-mesh its slab shows a gap of 0.27 eV, within which that level is unsure, and the standard errors allow half of it.", "The calculated cell of PtSe₂ differs in shape from its measured one by over 5%, so the fit and the strains may not be the real crystal's."]}, "run_times": ["structure search with the learned potential PET-MAD and D3 (267 atoms): 566 s on 16 vCPUs (AMD EPYC).", "r²SCAN+rVV10 potentials and edges of a bulk crystal in our DFT code (5 atoms): 5 s on 16 vCPUs (AMD EPYC).", "HSE06 band edges of a bulk crystal in our DFT code (5 atoms): 8 s on 16 vCPUs (AMD EPYC).", "r²SCAN+rVV10 relaxation of a slab in our DFT code, 4 runs (117 to 267 atoms): 188 to 4,285 s each on 16 vCPUs (Intel Xeon).", "r²SCAN+rVV10 single point of a slab in our DFT code (267 atoms): 587 s on 60 vCPUs (Intel Xeon).", "r²SCAN+rVV10 single point of a slab in our DFT code, 2 runs (117 to 150 atoms): 324 to 356 s each on 16 vCPUs (Intel Xeon)."]}